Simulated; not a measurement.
{"step": "N2H4* → NH2NH* + H*", "covered_by": "C2H5*, 8 in the cell, or 5.9 a nm²", "face": "Ru(10-15)", "about": "Part of a network of reactions for the thermal atomic layer deposition of Ru on itself. The slab was cut from the crystal at rev-vdW-DF2's lattice (a = 2.711, c = 4.276 Å), and is 7.2 Å thick, with its lowest 50% of atoms held. It has narrow (0001) terraces, between steps of both close-packed sorts. In rev-vdW-DF2's tests of this slab with Cl, CO and an adatom, a finer k-mesh than the energies' moved an energy of adsorption by up to 0.01 eV (0.6%), a wider cell (where the site was the same) by 0.01 eV (0.6%), and more held layers by 0.13 eV (7.0%), where the percentages are of those energies' mean size.", "method": "Plane-wave PAW DFT in our DFT code. rev-vdW-DF2 made the structures and vibrations, from starts that learned potentials proposed, and r²SCAN+rVV10, optB88-vdW and RPBE are single points on those structures. optB88-vdW is close kin to rev-vdW-DF2, so their agreement shows little. RPBE has no dispersion, so it binds large fragments too weakly, to the slab and to each other. A star marks what is adsorbed. Energies are electronic, with no zero-point energy unless they say so. PET-MAD ran with D3 dispersion. The slab is Ru80, with its lowest 40 atoms held, in a cell of 1.35 nm² by 25 Å, with a dipole correction. Its k-mesh is 2×2 shifted for structures and 3×3 for energies, which are extrapolated from a Gaussian smearing of 0.2 eV. Each energy had a search for lower electronic states. rev-vdW-DF2's also tested for a magnet, and the other methods have spin only where it found one. In a bond or a structure the slab's atoms are marked (s) and the layer's (l), and z is from the slab's highest atom under the layer alone. Atoms count as bonded within 1.22 times the sum of their covalent radii plus 0.1 Å, and hollows of different stacking aren't told apart. Wavenumbers are with the slab held still, so by the reduced mass the stretch of a bond to one of its atoms is too low, by up to about half where that atom is much the lighter. The layer is held still too, so the stretch of a heavy atom's bond to one of its light atoms can be several times too low. The layer's copies are spectators, and whatever the equation names is added to them. Every structure has that same count, which stay whole on the slab but are arranged anew, and its energy is taken against the layer alone, as its own search arranged it, which needn't be the lowest way. What is added can squeeze the spectators into the rest of a small cell, which can cost more than on a wide face at this coverage. Only a metal atom that is added, bare or in a complex, may bond to spectators, and not if one of its ligands is their like. Any other bond to one counts as another species, and so as another step. Whether such a layer would form, or last at a process's temperature, isn't tested here. Each reactant and product is at its lowest found, in a cell of its own with the whole layer.", "the_layer_alone_in_rev-vdW-DF2": {"copies_by_their_bonds": {"C to 2 Ru; H to 1 Ru": 3, "C to 1 Ru": 2, "C to 3 Ru; H to 1 Ru (×2)": 1, "C to 2 Ru": 1, "C to 3 Ru": 1}}, "search": "The learned potential PET-MAD began 18 scans and 40 guesses with the bonds half made, tried tops in 112 further arrangements of the spectators, and refined the lowest. DFT tried 3 of its lowest paths, and a lower one may exist. Moves between sites, of the spectators too, are taken to be faster than the step.", "known_errors": ["Against 15 barriers of small molecules on Ru, Rh, Ir and NiAl, derived from measurements (three are those of functionals that match molecular beams, one of them RPBE), the mean absolute error was 0.41 eV (46% of the mean size) in rev-vdW-DF2, 0.50 (55%) in r²SCAN+rVV10, 0.35 (39%) in optB88-vdW and 0.16 (18%) in RPBE. On average rev-vdW-DF2 put the 7 from the gas 0.56 eV (77%) too low, the 5 splittings on the surface 0.29 eV (31%) too low and the 3 recombinations 0.28 eV (22%) too high. In rev-vdW-DF2, 29 differences between them of over 0.2 eV (0.87 on average) were 58% off, and 86% had the right sign. So rev-vdW-DF2 missed our pass mark (0.2 eV and 25%, with differences under 50% off and 85% right in sign). RPBE met it. Trends between faces are barely tested. No measured case had a halogen, a precursor or a large ligand, or was on Mo or a silicide.", "That check is of clean faces. Among spectators only two values were checked, water's binding among O on Ru and CO's barrier to burning among O on Rh (with 0.44 of a layer, against the measured 0.5), and the mean absolute error was 0.18 eV (20% of the mean size) in rev-vdW-DF2, 0.33 (37%) in r²SCAN+rVV10, 0.18 (21%) in optB88-vdW and 0.27 (30%) in RPBE. These are too few for a pass.", "A lower arrangement may exist. A fragment that is no step's reactant has seldom had such a start.", "Of 161 random states and tops on covered faces, a search twice as long from another seed found one lower by over 0.1 eV for 29 (18%), by 1.12 eV at most, and only a higher one for 25. It found one for 1 of the 2 that had none.", "In 14 random cases with no spin in the narrower cells, VASP's r²SCAN+rVV10 gave the saddles' heights over their two ends within 0.008 eV of this program's on average (1.0% of their mean size), and 0.04 eV at worst."], "outcome": "The top is a saddle that was converged on DFT's forces, with a negative curvature along its mode. DFT relaxations from its two sides gave the structures before and after it. Those could stop at 0.05 eV/Å, so either may be a shelf and no true minimum.", "top_above_the_reactants_eV": {"covered": {"rev-vdW-DF2": 0.79, "r²SCAN+rVV10": 0.73, "optB88-vdW": 0.9, "RPBE": 1.2, "range": "0.47 eV, 52% of their mean size (0.17 eV without RPBE)"}, "clean": {"rev-vdW-DF2": 0.68, "r²SCAN+rVV10": 0.74, "optB88-vdW": 0.71, "RPBE": 0.81}}, "top_above_the_free_molecule_eV": {"covered": {"rev-vdW-DF2": -0.21, "r²SCAN+rVV10": -0.43, "optB88-vdW": -0.06, "RPBE": 1.36, "range": "1.79 eV, 348% of their mean size (0.37 eV without RPBE)", "signs": "differ, but only by RPBE's"}, "clean": {"rev-vdW-DF2": -1.37, "r²SCAN+rVV10": -1.5, "optB88-vdW": -1.28, "RPBE": -0.39}}, "top_above_the_products_eV": {"covered": {"rev-vdW-DF2": 1.42, "r²SCAN+rVV10": 1.54, "optB88-vdW": 1.35, "RPBE": 1.34, "range": "0.20 eV, 14% of their mean size (0.19 eV without RPBE)"}, "clean": {"rev-vdW-DF2": 1.23, "r²SCAN+rVV10": 1.36, "optB88-vdW": 1.23, "RPBE": 1.21}}, "reaction_energy_eV": {"covered": {"rev-vdW-DF2": -0.64, "r²SCAN+rVV10": -0.81, "optB88-vdW": -0.46, "RPBE": -0.13, "range": "0.68 eV, 133% of their mean size (0.35 eV without RPBE)", "signs": "agree"}, "clean": {"rev-vdW-DF2": -0.56, "r²SCAN+rVV10": -0.62, "optB88-vdW": -0.52, "RPBE": -0.41}}, "rise_of_the_top_from_the_clean_face_eV": {"rev-vdW-DF2": 1.16, "r²SCAN+rVV10": 1.07, "optB88-vdW": 1.23, "RPBE": 1.75, "range": "0.68 eV, 52% of their mean size (0.16 eV without RPBE)", "signs": "agree"}, "rates": {"about": "By transition-state theory, at kT/h over the highest in free energy of the top and the two sides, with no tunnelling, diffusion or count of equivalent paths. Where two fragments meet, a constant is per site, and is to be multiplied by both coverages. The adsorbate's atoms vibrate harmonically on a rigid slab, with imaginary modes and those under 50 cm⁻¹ raised to that, which understates the entropy of what is loosely bound. They leave out the layer's own vibrations and the entropy of its arrangements.", "°C": [200, 300, 400], "forward": {"rev-vdW-DF2_zero_point_change_to_the_top_eV": -0.19, "rev-vdW-DF2_prefactor_over_the_top_at_300_°C_per_s": "1.4e+12", "log10_rate_constant_per_s": {"rev-vdW-DF2": [5.8, 6.9, 7.7], "r²SCAN+rVV10": [6.4, 7.4, 8.2], "optB88-vdW": [4.7, 6.0, 6.9], "RPBE": [1.4, 3.3, 4.6], "range": [5.0, 4.1, 3.6], "range_without_RPBE": [1.7, 1.4, 1.3]}}, "backward": {"rev-vdW-DF2_zero_point_change_to_the_top_eV": -0.06, "rev-vdW-DF2_prefactor_over_the_top_at_300_°C_per_s": "1.3e+13", "log10_rate_constant_per_s": {"rev-vdW-DF2": [-1.5, 1.1, 3.0], "r²SCAN+rVV10": [-2.7, 0.1, 2.1], "optB88-vdW": [-0.7, 1.8, 3.5], "RPBE": [-0.5, 1.9, 3.6], "range": [2.2, 1.8, 1.5], "range_without_RPBE": [2.0, 1.7, 1.4]}}, "from_the_gas": {"about": "Of an ideal gas that is trapped at every collision, and then either leaves or takes this step, on 15 sites a nm². It assumes a free way to where the path begins, which may be a ready hole in the layer, so the real chance may be orders of magnitude lower.", "collisions_per_site_and_s_at_10_Pa": [14000.0, 13000.0, 12000.0], "log10_chance_per_collision_if_the_way_in_is_free": {"rev-vdW-DF2": [-1.0, -1.5, -1.9], "r²SCAN+rVV10": [0.0, -0.2, -0.5], "optB88-vdW": [-2.6, -2.9, -3.1], "RPBE": [-17.7, -15.4, -13.7], "range": [17.7, 15.2, 13.2], "range_without_RPBE": [2.6, 2.7, 2.6]}}}, "in_rev-vdW-DF2": {"apart": {"N2H4*": "N to 1 Ru", "H*": "H to 2 Ru", "NH2NH*": "N to 2 Ru; N to 1 Ru"}, "along_the_path": {"before": {"eV_against_the_top_on_the_structures_mesh": -0.53, "parting_N4–H5_Å": 1.03, "bonded": "N to 1 Ru (×2)"}, "top": {"eV_against_the_top_on_the_structures_mesh": 0.0, "parting_N4–H5_Å": 1.37, "bonded": "N to 1 Ru; N to 2 Ru; H to 2 Ru"}, "after": {"eV_against_the_top_on_the_structures_mesh": -0.65, "parting_N4–H5_Å": 2.16, "bonded": "N to 1 Ru; N to 2 Ru; H to 3 Ru"}}, "at_the_top": {"bonds_to_the_slab_Å": {"N1–Ru(s)": [2.23], "N4–Ru(s)": [2.12, 2.44], "H5–Ru(s)": [1.91, 2.0]}, "own_bonds_Å": {"N1–H2": 1.05, "N1–H3": 1.03, "N1–N4": 1.45, "N4–H6": 1.03}, "bader_charge_e": -0.15, "bader_charges_e": {"N1": -0.69, "H2": 0.36, "H3": 0.38, "N4": -0.65, "H5": 0.1, "H6": 0.35}, "work_function_eV": {"the_layer_alone": 3.86, "with_it": 3.49}, "wavenumbers_cm-1": "1128i 170 212 279 330 446 561 665 896 922 1098 1177 1214 1300 1487 3010 3243 3359", "to_the_nearest_spectators_Å": ["H3–C(l) 2.43", "H5–H(l) 2.53", "H2–H(l) 2.59"], "structure_Å": "N1 0.00 0.00 1.09; H2 -0.87 -0.58 0.99; H3 0.30 0.00 2.07; N4 -0.31 1.36 0.69; H5 -1.49 1.10 0.04; H6 -0.66 1.91 1.50; Ru(s) 1.62 -0.78 -0.23; Ru(s) -0.85 1.69 -1.66; Ru(s) 1.49 2.00 -0.23; Ru(s) -2.94 0.08 -0.90; C(l) 1.24 -2.13 2.77; H(l) -2.94 2.98 0.91; H(l) -1.71 -3.02 0.89"}}, "notes": ["In RPBE the reactant lies above the free molecule at this structure, so barriers and rates from that state mean little there."], "doubts": ["The barrier to getting through the layer from the gas has no estimate here, and may be what limits this step."], "run_times": ["a search for a fragment's layers with the learned potential PET-MAD (178 atoms): 8,970 s on 16 vCPUs (AMD EPYC).", "anneals by molecular dynamics, and relaxations with a learned potential, and not DFT (136 atoms): 132 s on one shared H100.", "relaxations with a learned potential, and not DFT (136 atoms): 3 s on one shared H100.", "rev-vdW-DF2 relaxation of a slab in our DFT code, 5 runs (136 atoms): 193 to 361 s each on 16 vCPUs (AMD EPYC).", "rev-vdW-DF2 single point on a slab in our DFT code, with a search for lower electronic states, 3 runs (136 to 142 atoms): 41 to 925 s each on 16 vCPUs (AMD EPYC, Intel Xeon).", "a search for a fragment's poses with the learned potential PET-MAD (86 atoms): 300 s on 16 vCPUs (Intel Xeon).", "a search for a step's saddles with the learned potential PET-MAD, 2 runs (86 to 142 atoms): 1,144 to 2,376 s each on 16 vCPUs (AMD EPYC, Intel Xeon).", "a search for a fragment's poses among spectators with the learned potential PET-MAD (142 atoms): 1,554 s on 16 vCPUs (Intel Xeon).", "rev-vdW-DF2 search for a saddle and its ends in our DFT code, with the learned potential PET-MAD choosing the steps (142 atoms): 1,248 s on 16 vCPUs (AMD EPYC).", "r²SCAN+rVV10 single point on a slab in our DFT code, with a search for lower electronic states, 2 runs (136 to 142 atoms): 219 to 271 s each on 16 vCPUs (AMD EPYC, Intel Xeon).", "optB88-vdW single point on a slab in our DFT code, with a search for lower electronic states, 2 runs (136 to 142 atoms): 66 to 180 s each on 16 vCPUs (AMD EPYC, Intel Xeon).", "RPBE single point on a slab in our DFT code, with a search for lower electronic states, 2 runs (136 to 142 atoms): 96 to 111 s each on 16 vCPUs (AMD EPYC, Intel Xeon).", "rev-vdW-DF2 force constants of an adsorbate by finite differences in our DFT code (142 atoms): 1,562 s on 16 vCPUs (Intel Xeon)."]}